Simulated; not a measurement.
{"formula": "OsOCl4", "space_group": "P2_1/c", "property": "relaxed structure and formation energy", "method": {"name": "r²SCAN+rVV10", "program": "dft", "known_error": "On crystals of molecules or chains in our tests, it missed measured formation enthalpies by 0.07 eV per atom and volumes by 3% on average. Its competing phases and elements may have used any of our builds. Put on one zero, their energies agreed within 0.13 meV per atom in nine of ten, but about one magnetic run in fifty ended in another state."}, "notes": ["The values with spin–orbit coupling rest on a further run, with no atom moved. All the others leave it out.", "The hull is built from a list of measured and predicted phases of these elements, in the same method. Most of those were relaxed by a learned potential and then loosely by DFT, which in a few left the potential's cell as it was.", "In our tests the cohesive energies of 22 transition metals missed by 0.4 eV per atom on average, and a compound carries its elements' errors in proportion.", "The cohesive energy is relative to free atoms, and not to free molecules.", "A label such as Cl1 counts that element's sites, in the structure's order.", "The formation energy is relative to hcp Os, O₂ molecules and Cl₂ molecules."], "caution": "Some of these results are doubtful; see the notes after them.", "values": {"formation_energy_eV_per_atom": -0.705, "energy_above_hull_meV_per_atom": 23, "cohesive_energy_eV_per_atom": 3.49, "band_gap_eV": 1.15, "gap_is_direct": false, "least_direct_gap_eV": 1.2, "density_g_per_cm3": 4.1, "volume_Å3_per_atom": 23.51, "magnetic_order": "none", "formation_energy_with_spin_orbit_eV_per_atom": -0.708, "band_gap_with_spin_orbit_eV": 1.11, "least_direct_gap_with_spin_orbit_eV": 1.13, "dimensions_of_bonding": 0, "is_polar": false, "nearest_neighbours_Å": {"Os–O": 1.65, "Os–Cl": 2.25}, "neighbours": {"Os": "1 O at 1.65 Å and 4 Cl (1 at 2.25, 1 at 2.26 and 2 at 2.27 Å) [OsOCl₄ square pyramid]", "O": "1 Os at 1.65 Å", "Cl1": "1 Os at 2.27 Å", "Cl2": "1 Os at 2.26 Å", "Cl3": "1 Os at 2.25 Å", "Cl4": "1 Os at 2.27 Å"}, "lowest_mixture_of_other_formulas": [{"formula": "OsCl5", "space_group": "P-1", "share_of_atoms": 0.75, "formation_energy_eV_per_atom": -0.674, "structure_is_from": "OQMD"}, {"formula": "OsO4", "space_group": "C2/c", "share_of_atoms": 0.208, "formation_energy_eV_per_atom": -1.022, "structure_is_from": "the Materials Project"}, {"formula": "Cl2", "space_group": "Cmce", "share_of_atoms": 0.042, "formation_energy_eV_per_atom": -0.207, "structure_is_from": "the Materials Project"}], "energy_above_that_mixture_meV_per_atom": 22}, "structure": {"cell": {"a": 9.124, "b": 5.539, "c": 11.807, "beta": 108.98}, "sites": [["Os", "4e", 0.2302, 0.1073, 0.4683], ["O", "4e", 0.0984, 0.2067, 0.9856], ["Cl", "4e", 0.1029, 0.6826, 0.838], ["Cl", "4e", 0.2699, 0.6867, 0.1081], ["Cl", "4e", 0.3003, 0.2486, 0.3144], ["Cl", "4e", 0.4621, 0.2475, 0.0853]], "relaxed_in": "r²SCAN+rVV10", "before_relaxation": {"source": "a calculated one from the Materials Project", "space_group": "P2_1/c", "cell": {"a": 9.52, "b": 5.689, "c": 12.114, "beta": 109.67}, "sites": [["Os", "4e", 0.2284, 0.1131, 0.4705], ["O", "4e", 0.0991, 0.2045, 0.9856], ["Cl", "4e", 0.1088, 0.6715, 0.8422], ["Cl", "4e", 0.2672, 0.6733, 0.1074], ["Cl", "4e", 0.2982, 0.2486, 0.3215], ["Cl", "4e", 0.4522, 0.2478, 0.0865]]}}, "notes_on_the_results": {"notes": ["DFT reaches this structure both by itself and after a learned potential has taken the relaxation's first steps. No distortion of lower symmetry was looked for, except any that an order of spins or orbitals brings, so the crystal may be unstable against one.", "The strongest bonds, judged by their lengths, form separate OsOCl₄ groups, and the shortest contact between those is O–O at 3.00 Å.", "The crystal lies 23 meV per atom above another structure of this formula, one built by analogy with a form of UOCl₄, in space group I4/m. That structure has a formation energy of −0.728 eV per atom and 21.8 Å³ per atom, and is listed with 6 atoms in its primitive cell. On its own mesh of k-points, that structure's gap is zero in r²SCAN+rVV10 (a full calculation may find another magnetic order, and a gap that differs by about 1 eV).", "No moments survive from a start with parallel spins.", "The band gap is indirect, from the zone-boundary point k = (0.5, 0, 0) to Γ. The least direct gap lies at a point near k = (0.11, 0, 0.17). Here k is in the reciprocal axes of the conventional cell.", "In our tests on crystals of molecules, so narrow a gap in r²SCAN+rVV10 was typically 25 to 40% narrower than HSE06's."]}, "run_times": {"relaxation_and_ground_state": ["The learned potential PET-MAD, first guess at the structure, which DFT may not use (24 atoms): 20 s on 4 vCPUs (AMD EPYC).", "r²SCAN+rVV10 single point, 2 runs (24 atoms, 18 k-points, spin-polarised): 10 s each on 16 vCPUs (AMD EPYC).", "r²SCAN+rVV10 single point (24 atoms, 12 k-points): 9 s on 4 vCPUs (AMD EPYC).", "r²SCAN+rVV10 relaxation, 5 runs (24 atoms): from 8 s (18 k-points, 2 steps) to 17 s (12 k-points, 7 steps) on 16 vCPUs (AMD EPYC), summing to 70 s.", "r²SCAN+rVV10 single point with band energies, 4 runs (24 atoms, 18 k-points): from 6 s (bands at 11 k-points) to 17 s (bands at 56 k-points) on 16 vCPUs (AMD EPYC), summing to 39 s.", "r²SCAN+rVV10+SOC single point with band energies (24 atoms, 12 k-points, bands at 15 k-points): 24 s on 16 vCPUs (AMD EPYC).", "Together these used 43 vCPU-minutes."]}}